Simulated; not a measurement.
{"title": "HCl turning NH₂ into NH₃, on AlN(10-10), with one NH₂ on each top Al and one H on each top N", "sort": "an anion's removal by an acid", "process": "chemical etching, by neutral molecules or atoms in a vacuum, with no ions, light or solvent", "equation": "*Al + *NH₂ + HCl(g) → *Al–Cl + NH₃(g)", "notation": "A star marks an atom that is bound to the rest of the solid, a dot a dangling bond, and (g) one molecule or atom in the gas.", "surface": "AlN(10-10), with one NH₂ on each top Al and one H on each top N.", "molecules": ["HCl, hydrogen chloride"], "series": [{"series": "A molecule parts over two of the surface's atoms (the proton's relay: none; the surface: AlN(10-10), with one NH₂ on each top Al and one H on each top N; the atoms to which its halves are drawn: Al and NH₂)", "what_changes": "the etchant", "here": "HCl"}, {"series": "A molecule parts over two of the surface's atoms (the etchant: HCl; the surface: AlN(10-10), with one NH₂ on each top Al and one H on each top N; the atoms to which its halves are drawn: Al and NH₂)", "what_changes": "the proton's relay", "here": "none"}, {"series": "A molecule parts over two of the surface's atoms (the etchant: HCl; the proton's relay: none; the atoms to which its halves are drawn: a cation and NH₂)", "what_changes": "the surface and its site", "here": "AlN(10-10), with one NH₂ on each top Al and one H on each top N; Al and NH₂"}], "method": {"slab": "The slab was cut from the bulk crystal, with 4 bilayers and the same ending on its back. That and the lowest 2 bilayers are held. The best arrangements from annealing with the learned potential PET-MAD-S were at most 0.01 eV lower in DFT. For this record DFT relaxed all but the 72 held atoms of the slab's 144 (Al₄₈N₆₀H₃₆), in a periodic cell of 10.56 by 9.95 Å at 118° (0.93 nm²) that is 27.5 Å high. The cell's sides and the held atoms' places were set beforehand, with our DFT code, another plane-wave PAW code.", "dft": "Plane-wave PAW DFT in VASP 6.6.1, with a cutoff of 500 eV, the Γ point alone, Gaussian smearing of 0.01 eV and a dipole correction. Each gas is one molecule in a box, at the same cutoff. The PAW datasets are VASP's Al, Cl_h, H_GW and N_GW_new, whose projectors are applied in real space on slabs. Structures were converged on r²SCAN+rVV10's own forces, to 0.03 eV/Å unless a doubt says otherwise, by our optimiser, in which a learned potential only chooses the next point. Each energy is then a single point from a fresh start, with its total moment held at a whole number. Where a closed shell on a slab had orbitals that polarise easily, or a narrow gap, a start with opposed moments was tried too, and a triplet if that won, if the gap was narrow or, in r²SCAN+rVV10, if one atom had filled and empty levels close together. A molecule with a small gap was tried at other total moments. Other methods began from r²SCAN+rVV10's moments, and on a slab kept an open shell's total. The lowest state is given, and that search can miss a lower one. The values in HSE06-D3(BJ), rev-vdW-DF2 and RPBE are such single points on r²SCAN+rVV10's structures, and not those methods' own minima or saddles. RPBE has no dispersion term, so can put a state that dispersion binds, as it does a large adsorbed molecule, far too high. Short launches in RPBE start each run, seed its spins, and print the charges of r²SCAN+rVV10's orbitals, which they then hold still. Their energies and forces, of which VASP can warn, aren't used. HSE06's exact exchange is on VASP's coarser grid (PRECFOCK = Fast), which by an estimate puts about 1% of such cases off by 0.02 to 0.05 eV, or over 10% of a small value.", "search": "Paths were searched with the potential PET-MAD (PET-MAD-S 1.6, learned from r²SCAN without spin), with D3(BJ) added. From 3 choices of reacting atoms it relaxed 128 poses with the bonds half made, tried to climb from 12 of them to saddles, and drove the bonds from 16 other starts, and found 12 paths, repeats included. The choices were of these sorts: over two bonded atoms; over two atoms that aren't bonded. 2 of the lowest paths were then tried in DFT. The record gives one that runs downhill from the gas if there is one, and otherwise the lowest, preferring those without side reactions. A lower path, or another reaction altogether, may exist. Any barrier between the gas and the path's start wasn't searched for in DFT. Beside those counts, a second search from 29 new starts, with another learned potential, offered DFT no further path. The lowest product was also sought by a second search, from new starts.", "zero_point_terms": "They are harmonic, from the vibrations of 17 atoms at and around the reacting bonds, with all the others held. DFT's are from central differences of 0.03 Å, which soften the turning of an X–H, so that a free H₂'s or HF's reads up to about 200i cm⁻¹. "}, "known_errors": ["This sort of step hasn't been checked against measurements. Where 17 saddles from the same search were set against experiments, mostly for small molecules on silicon and metals, r²SCAN+rVV10's energy from the gas was off by 0.38 eV on average (70% of their mean size), and too low in 16. These checks, and any counts of repeated searches, are from calculations in our DFT code, another code. The quickest 26 of 28 steps that were searched afresh in both codes had the same sort of outcome, though in one a search found only a part of the path. Their r²SCAN+rVV10 barriers and other energies differed by a mean 0.018 eV (under 2%), and by at most 0.05 eV but for two reaction energies (0.13 and 0.28 eV), whose searches probably found different products. The other 2 weren't compared.", "In a random 44 steps with a whole barrier, a harder search from another seed moved that by a mean 0.04 eV (3%), and lowered no highest saddle by over 0.05 eV, but in two it found only a barrier 0.3 or 0.5 eV (5 or 48%) higher. Of eight with a partial or stray path, it lowered one by 1.05 eV (75% of those barriers' mean). Of 11 with no barrier, it gave a saddle in one. ", "Energies are electronic ones, extrapolated to no smearing, with no zero-point, thermal or entropy terms and no spin–orbit coupling. They hold for this slab and coverage, and the slab's size wasn't varied for this case."], "doubts": ["Some of these results are doubtful; see the notes after them."], "reacting_bonds": {"mechanism_searched": "The molecule's Cl goes to Al. Its H goes to NH₂, which leaves as NH₃.", "site_and_mechanism": "over two atoms that aren't bonded", "bonds_to_form": ["Al85–Cl145", "N112–H146"], "bonds_to_break": ["Cl145–H146"], "bonds_free_to_break_or_stay": ["N112–Al90"]}, "outcome": "No saddle was found, and the barrier is unknown. A rough scan of the bonds' lengths rose 0.42 eV above both the path's start and the products apart.", "values": [{"quantity": "barrier", "definition": "No saddle was found, in r²SCAN+rVV10. The other methods didn't test that.", "eV": null}, {"quantity": "reaction energy", "definition": "The energy of the products apart less that of the reactants apart. It's negative where the step releases energy. The surface after was relaxed from this path's end, and may not be in its lowest form.", "eV": {"r²SCAN+rVV10": -0.9, "HSE06-D3(BJ)": -0.97, "rev-vdW-DF2": -0.85, "RPBE": -0.86}, "agreement": "The slab's 3 methods with dispersion agree on the sign, and span 0.12 eV, or 13% of r²SCAN+rVV10's value. RPBE, without dispersion, has the same sign as r²SCAN+rVV10.", "zero_point_term_to_add_eV": {"r²SCAN+rVV10": 0.08}}, {"quantity": "reaction energy to the lowest product found", "definition": "The same equation's energy, to the lowest product of a separate search over sites and conformers, which a learned potential proposed and DFT relaxed. No path to that product was calculated. This case's series take this value. Its route or site: over two bonded atoms. In it Al85 is bonded to N81, N79, N91 and Cl145; Cl145 is bonded to Al85.", "eV": {"r²SCAN+rVV10": -1.03, "HSE06-D3(BJ)": -1.09, "rev-vdW-DF2": -0.98, "RPBE": -0.97}, "agreement": "The slab's 3 methods with dispersion agree on the sign, and span 0.11 eV, or 11% of r²SCAN+rVV10's value. RPBE, without dispersion, has the same sign as r²SCAN+rVV10."}], "states": {"about": "All of these are r²SCAN+rVV10's, unless a key names another method. An atom's number is its place in the cell, and a bonded neighbour is any atom within about 1.3 times the sum of the covalent radii, which at a saddle can be a mere contact. Energies count from the surface before the step, with any arriving gas far away. Stiff vibrations are the harmonic ones above 1300 cm⁻¹, of the atoms around the reacting bonds alone. A slab's gap and edges are those of the whole thin slab at its k-points, surface states and underside included, so they aren't the material's own. Where a molecule has no bound empty level, its LUMO is a state of its box. The dipole is the whole cell's, and is positive where its positive end is on top. Bader's charges are from VASP's smooth valence density, in basins that critic2 found, and in tests lay up to 0.23 e from those of our DFT code (about 6% of Si's, and 10% of H's). ", "in_order": [{"state": "the surface before the step", "is": "a minimum", "lengths_Å": {"N112–Al90": 1.83}, "stiff_vibrations_per_cm": [1561, 1579, 3287, 3306, 3445, 3460, 3554, 3556], "bonded_neighbours_Å": {"Al85": "N97 1.83, N81 1.89, N91 1.90, N79 1.90", "Al90": "N112 1.83, N79 1.89, N96 1.90, N84 1.90", "N112": "H114 1.01, H113 1.02, Al90 1.83"}, "bader_charges_e": {"Al85": 2.42, "Al90": 2.42, "N112": -1.64}, "gap_eV": {"r²SCAN+rVV10": 4.14, "HSE06-D3(BJ)": 4.91}, "band_edges_from_the_vacuum_eV": {"r²SCAN+rVV10": {"highest_filled": -5.28, "lowest_empty": -1.14}, "HSE06-D3(BJ)": {"highest_filled": -5.93, "lowest_empty": -1.01}}, "dipole_e_Å": 0.0}, {"state": "the arriving gas", "is": "a molecule of HCl", "lengths_Å": {"Cl145–H146": 1.28}, "stiff_vibrations_per_cm": [2979], "bonded_neighbours_Å": {"Cl145": "H146 1.28", "H146": "Cl145 1.28"}, "bader_charges_e": {"Cl145": -0.3, "H146": 0.3}, "homo_lumo_gap_eV": {"r²SCAN+rVV10": 7.79, "HSE06-D3(BJ)": 8.3}}, {"state": "the path's start", "is": "a minimum", "energy_eV": -1.36, "lengths_Å": {"Al85–Cl145": 4.11, "N112–H146": 1.06, "Cl145–H146": 2.0, "N112–Al90": 1.93}, "bonded_neighbours_Å": {"Al85": "N97 1.83, N81 1.89, N91 1.90, N79 1.91", "Al90": "N79 1.86, N84 1.86, N96 1.88, N112 1.93", "N112": "H113 1.03, H114 1.03, H146 1.06, Al90 1.93", "Cl145": "none", "H146": "N112 1.06"}, "bader_charges_e": {"Al85": 2.42, "Al90": 2.41, "N112": -1.56, "Cl145": -0.78, "H146": 0.52, "sum over the atoms from the gas": -0.26}, "gap_eV": {"r²SCAN+rVV10": 3.59, "HSE06-D3(BJ)": 4.33}, "dipole_e_Å": -0.62}, {"state": "the path's end", "is": "no minimum, but the point to which the atoms were dragged", "energy_eV": -0.48, "lengths_Å": {"Al85–Cl145": 2.75, "N112–H146": 1.02, "Cl145–H146": 2.46, "N112–Al90": 1.98}}, {"state": "the surface after the step", "is": "a minimum", "lengths_Å": {"Al85–Cl145": 3.76}, "stiff_vibrations_per_cm": [1538, 3261, 3436, 3529, 3618], "bonded_neighbours_Å": {"Al85": "N97 1.81, N81 1.89, N91 1.90, N79 1.91", "Al90": "N84 1.86, N79 1.87, N96 1.89, Cl145 2.17", "Cl145": "Al90 2.17"}, "bader_charges_e": {"Al85": 2.42, "Al90": 2.4, "Cl145": -0.82}, "gap_eV": {"r²SCAN+rVV10": 4.07, "HSE06-D3(BJ)": 4.82}, "band_edges_from_the_vacuum_eV": {"r²SCAN+rVV10": {"highest_filled": -5.61, "lowest_empty": -1.54}, "HSE06-D3(BJ)": {"highest_filled": -6.29, "lowest_empty": -1.47}}, "dipole_e_Å": -0.23, "other_bonds_since_the_reactants": "Al90–Cl145 formed"}, {"state": "the leaving gas", "is": "a molecule of NH₃", "lengths_Å": {"N112–H146": 1.01}, "stiff_vibrations_per_cm": [1664, 1665, 3452, 3572, 3576], "bonded_neighbours_Å": {"N112": "H113 1.01, H146 1.01, H114 1.01", "H146": "N112 1.01"}, "bader_charges_e": {"N112": -1.23, "H146": 0.41}, "homo_lumo_gap_eV": {"r²SCAN+rVV10": 6.2, "HSE06-D3(BJ)": 6.75}}]}, "structures": {"about": "Positions in Å of the reacting groups and the atoms that hold them, with the vacuum along +z. The minima and saddles are r²SCAN+rVV10's. The slab is periodic in its plane, so two bonded atoms may be printed a cell apart.", "the path's start": "N79 -3.23 6.06 16.58; N81 -0.50 7.52 16.61; N84 -5.98 4.60 16.59; Al85 -2.13 7.28 17.55; Al90 -4.88 5.84 17.43; N91 -3.03 8.95 17.44; N96 -5.76 7.49 17.43; N97 -1.97 6.67 19.27; N112 -4.66 5.36 19.29; H113 -3.67 5.19 19.53; H114 -5.29 4.59 19.56; Cl145 -4.83 8.08 20.54; H146 -4.89 6.21 19.87", "the surface after the step": "N79 -3.24 6.06 16.61; N81 -0.49 7.52 16.61; N84 -5.98 4.60 16.61; Al85 -2.12 7.29 17.56; Al90 -4.88 5.85 17.47; N91 -3.02 8.95 17.43; N96 -5.77 7.52 17.42; N97 -1.74 6.68 19.22; Cl145 -4.69 5.46 19.60"}, "notes_on_the_results": {"doubts": ["The path's start is a minimum at -1.36 eV in r²SCAN+rVV10, in which Cl145–H146 parted already. No saddle was located for that, and the path covers only the way on from there.", "Another proposed path, which might be lower, came to nothing in DFT. The path has a hump, at which no saddle was found."]}, "run_times": ["search for the step's paths with the learned potential PET-MAD and D3(BJ) (146 atoms): 1,931 s on 16 vCPUs (Intel Xeon).", "starts for a second search with the learned potential PET-MAD and D3(BJ) (146 atoms): 581 s on 8 vCPUs (AMD EPYC).", "searches for saddles and their ends with a learned potential, and not DFT (146 atoms): 53 s on one shared H100.", "r²SCAN+rVV10 relaxation in VASP, with the learned potential PET-MAD choosing the steps, 7 runs (142 to 144 atoms): 181 to 625 s each on 32 vCPUs (AMD EPYC, Intel Xeon).", "r²SCAN+rVV10 single point in VASP, after a rough start in RPBE, 9 runs (142 to 146 atoms): 151 to 288 s each on 32 vCPUs (AMD EPYC, Intel Xeon).", "r²SCAN+rVV10 relaxation of a molecule in VASP, with the learned potential PET-MAD choosing the steps, 3 runs (2 to 4 atoms): 57 to 102 s each on 8 vCPUs (AMD EPYC).", "r²SCAN+rVV10 single point of a molecule in VASP, after a rough start in RPBE, 3 runs (2 to 4 atoms): 91 to 98 s each on 8 vCPUs (AMD EPYC, Intel Xeon).", "r²SCAN+rVV10 search for saddles and their ends in VASP, with the learned potential PET-MAD choosing the steps (146 atoms): 17,553 s on 32 vCPUs (AMD EPYC).", "search for the lowest product with the learned potential PET-MAD and D3(BJ) (146 atoms): 437 s on 16 vCPUs (AMD EPYC).", "first guesses at the step's saddles with the learned potential PET-MAD and D3(BJ) (146 atoms): 471 s on 16 vCPUs (AMD EPYC).", "relaxations with a learned potential, and not DFT (142 atoms): 15 s on one shared H100.", "checks of the proposed structures with the learned potential PET-MAD and D3(BJ) (146 atoms): 49 s on 8 vCPUs (Intel Xeon).", "relaxations with the learned potential PET-MAD and D3(BJ) (142 atoms): 44 s on 8 vCPUs (Intel Xeon).", "rev-vdW-DF2 single point in VASP, after a rough start in RPBE, 4 runs (142 to 146 atoms): 125 to 173 s each on 16 vCPUs (AMD EPYC, Intel Xeon).", "RPBE single point in VASP, after a rough start in RPBE, 4 runs (142 to 146 atoms): 120 to 156 s each on 16 vCPUs (AMD EPYC).", "HSE06-D3(BJ) single point in VASP, after a rough start in RPBE, 4 runs (142 to 146 atoms): 257 to 654 s each on 32 vCPUs (AMD EPYC, Intel Xeon).", "rev-vdW-DF2 single point of a molecule in VASP, after a rough start in RPBE, 2 runs (2 to 4 atoms): 35 to 48 s each on 8 vCPUs (AMD EPYC).", "RPBE single point of a molecule in VASP, after a rough start in RPBE, 2 runs (2 to 4 atoms): 17 to 26 s each on 8 vCPUs (AMD EPYC).", "HSE06-D3(BJ) single point of a molecule in VASP, after a rough start in RPBE, 2 runs (2 to 4 atoms): 25 to 37 s each on 8 vCPUs (AMD EPYC).", "r²SCAN+rVV10 force constants by finite differences in VASP, 3 runs (142 to 146 atoms): 5,026 to 7,257 s each on 32 vCPUs (AMD EPYC, Intel Xeon).", "r²SCAN+rVV10 force constants by finite differences in VASP, 2 runs (2 to 4 atoms): 359 to 623 s each on 8 vCPUs (AMD EPYC)."]}